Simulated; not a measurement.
{"formula": "YTaO4", "space_group": "P2/c", "property": "point defect", "of": {"defect": "interstitial O"}, "method": {"name": "r²SCAN supercell at one k-point, searched from several starting structures in PBEsol, relaxed in VASP, given its energies by single points in our DFT code, corrected for its size, and set against HSE06's band edges", "program": "VASP 6.6.1 for the supercells' structures, with our DFT code for their energies, our DFT code for the band edges and the permittivity, and pydefect 0.10.1 for the correction", "known_error": "This sort of defect wasn't checked systematically, but donors' levels deeper than 0.1 eV were 0.4 eV from measured ones on average, and anion vacancies' 0.6 eV; formation energies were 0.5 eV off for Schottky and Frenkel pairs, nearly all in halides, and a like calculation of neutral oxygen vacancies was 0.8 eV off. All those tests but the oxygen vacancies' had VASP's energies for the supercells, and not our DFT code's. The cells weren't relaxed again in our DFT code, which would usually change the energies only slightly. A capture's relaxation and emission peak are more sensitive to that."}, "notes": ["Charges from +2 to −2 were calculated, in a supercell of 72 atoms whose images lie 9.5 Å apart. There, at one mean-value k-point, away from Γ, VASP relaxed 16 defect structures with PBEsol, and then, with r²SCAN, the best at each charge that the defect held. A relaxation stops, often at its first step in the second functional, once it is predicted to gain under 4 meV more in the first or 8 meV in the second, and that gain is counted. One that runs out of steps may have up to 50 meV left. The size correction (after Kumagai and Oba) uses a static permittivity of 13 to 21 by axis.", "The remaining notes are on the crystal's structure and ground state.", "In a wide-gap oxide of Ti, V, Nb, Ta, Mo or W, the gap in r²SCAN is typically 0 to 15% below the measured edge of absorption, by our tests."], "values": {"host_band_gap_eV": 5.67, "stable_charges": [2, 1, 0, -2], "transition_levels": [{"charges": "+2/+1", "above_valence_band_eV": 0.55, "below_conduction_band_eV": 5.13}, {"charges": "+1/0", "above_valence_band_eV": 0.95, "below_conduction_band_eV": 4.73}, {"charges": "0/-2", "above_valence_band_eV": 2.67, "below_conduction_band_eV": 3.01}], "formation_energy_with_fermi_level_at_valence_band_top_eV": {"+2": 1.01, "+1": 1.56, "0": 2.51, "-1": 5.36, "-2": 7.84}, "formation_energy_with_fermi_level_in_mid_gap_eV": 2.17, "growth_for_these_energies": {"favours_the_defect": "most", "chemical_potentials_from_elements_at_0_K_eV": {"O": -1.1}, "in_equilibrium_with": ["O₂ gas at 1000 K and 1 bar"]}, "opposite_growth": {"chemical_potentials_from_elements_at_0_K_eV": {"O": -4.65}, "in_equilibrium_with": ["elemental Ta", "solid Y₃TaO₇ from the Materials Project"], "adds_to_formation_energy_eV": 3.55}, "unpaired_electrons": {"+2": 0, "+1": 1, "0": 0, "-2": 0}, "capture_of_a_carrier": {"charge_before": -1, "captures": "hole", "zero_phonon_line_eV": 2.86, "relaxation_energy_eV": null, "mean_phonon_energy_meV": null, "huang_rhys_factor": null, "classical_barrier_to_nonradiative_capture_eV": null, "emission_peak_if_radiative_eV": null, "emission_width_at_300_K_eV": null}}, "structure": {"cell": {"a": 5.115, "b": 5.459, "c": 5.305, "beta": 96.46}, "sites": [["Y", "2e", 0, 0.234, 0.25], ["Ta", "2f", 0.5, 0.6947, 0.25], ["O", "4g", 0.2512, 0.0841, 0.5994], ["O", "4g", 0.2683, 0.4367, 0.9925]], "relaxed_in": "r²SCAN", "starting_structure": "a measured one from the Crystallography Open Database"}, "ground_state": {"method": "r²SCAN", "program": "our DFT code", "energy_above_hull_meV_per_atom": 0, "magnetic_order": "none"}, "notes_on_the_results": {"notes": ["Aligned by the mean electrostatic potential, HSE06's valence-band top lies 0.73 eV below r²SCAN's, and its conduction-band bottom 0.38 eV above r²SCAN's, whose gap is 4.56 eV with the supercell's settings. These values leave out spin–orbit coupling, which narrows the ground state's gap by 0.03 eV. Unless it is said below, a deep level stays put while those edges move, so its depth changes by that edge's shift.", "The formation energies and levels are from single points in our DFT code with r²SCAN, at the same k-point, on the structures that VASP relaxed: the perfect cell's and the defect's at charges of +2, +1, 0, −1 and −2. The elements' energies are our DFT code's too, as the chemical potentials are. The structures, the spins, the orbitals that decide which states count and the relaxation that follows a capture are VASP's. So are r²SCAN's own gap and band edges above, and the energy by which the perfect crystal traps a carrier, which therefore compares only roughly with the energies here.", "The level (0/−2) takes more than one electron at once (negative U), and there the charge −1 lies 0.19 eV higher.", "At a charge of −2, it has 2 Ta at 2.09 to 2.16 Å, 4 O at 2.22 to 2.43 Å and 2 Y at 2.28 to 2.52 Å. At a charge of 0, it has 1 O at 1.50 Å. At a charge of +1, with one unpaired electron and 82% of the atoms' spin on three O, it has 1 O at 1.42 Å. At a charge of +2, it has 2 O at 1.45 to 1.51 Å.", "From its element at 0 K, whatever else that would form, it costs 1.10 eV less.", "At a charge of −1 the defect can capture a hole from the valence-band top, which frees 2.86 eV. The energy that the atoms then give to phonons is uncertain, since before they move the captured carrier may lie partly in a band, so it isn't given, and nor is what follows from it. Any error in HSE06's gap passes into these energies. This capture is at the level (0/−1), 2.86 eV above the valence-band top and 2.82 eV below the conduction-band bottom. That isn't among the levels above, since the state at a charge of −1 misses being stable by 0.19 eV where it comes nearest. In that state, with one unpaired electron and 83% of the atoms' spin on two O, it has 2 O at 1.98 to 2.40 Å and 2 Ta at 2.17 to 2.21 Å. The hole is taken from its band's edge, though by this method it first traps itself in this crystal, by 0.50 eV, which would lower the zero-phonon line by as much.", "O₂ is taken as no richer than at 1000 K and 1 bar, and all else is at 0 K. With the Fermi level less than 1.75 eV below the conduction-band bottom its energy is below zero, so it would form until it had pushed the Fermi level back.", "The level (+2/+1) lies inside r²SCAN's own valence band, and would leave the gap if it moved with that edge to HSE06's. By this method, the last hole at a charge of +2 is bound hardly more deeply, if at all, than one that traps itself in the perfect crystal, which gains 0.50 eV with its self-interaction avoided. So it may belong or pass to the host, and that charge may not be stable. Each charge's spin was chosen in PBEsol, at a k-point that splits degenerate levels, so a higher one may be the true one. Only its likeliest places were calculated, so a lower one may have been missed. Only the nearest neighbours are listed, so longer bonds may be left out. In such a compound of Ta, HSE06's gap may be too wide as well as too narrow, and the levels' depths err with it. The edges' error also passes into the formation energies of charged states, and of those with a shallow or localised carrier."]}, "run_times": {"this_property": ["Our DFT code, r²SCAN single point, 7 runs: from 7 s (12 atoms, 72 k-points) to 49 s (73 atoms, 1 k-point, spin-polarised, charged cell) on 4 vCPUs, summing to 2.8 min.", "Our DFT code, HSE06 single point with band energies (12 atoms, 40 k-points, bands at 4 k-points): 84 s on 16 vCPUs (Intel Xeon).", "Our DFT code, r²SCAN single point with band energies (12 atoms, 126 k-points, bands at 4 k-points): 8 s on 4 vCPUs (AMD EPYC).", "Our DFT code, r²SCAN DFPT Γ-point phonons, permittivity and Born charges with their ground state (12 atoms, 72 k-points, further k-points of its own for the field's response): 16 s on 16 vCPUs (AMD EPYC).", "pydefect, finite-size charge corrections, 18 runs: 2 to 5 s each on 4 vCPUs, summing to 45 s.", "Its runs, timed or not, include those on the perfect crystal, and any on an element, but not those behind its hull of competing phases."]}}